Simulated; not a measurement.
{"formula": "RuO2", "space_group": "P4_2/mnm", "property": "a structure, formation energy and energy above competing phases from up to four learned potentials", "method": {"name": "a look by learned potentials, starting from the crystal as relaxed in r²SCAN", "program": "UPET 0.3.1; MACE 0.3.16; ASE 3.30", "run_in": "the learned potential PET-OMATPES", "as_run": ["Learned potentials relaxed the crystal again, with its symmetry kept, so the structure and all values here come from their relaxations and not from DFT's. They give no moments and no gap. This is PET-OMATPES's structure."], "in_general": "Up to four learned potentials, and not DFT, relax the crystal, its elements and its likeliest competing phases: PET-MAD 1.6 and PET-OMATPES, which learned r²SCAN, and PET-OMat and MACE-MPA-0, which learned PBE. The first that suits it gives the values. None has dispersion or tells magnetic orders apart. For nine in ten dense, nonmagnetic crystals, volume was within 1% of r²SCAN's, and energy above competing phases within 25 meV per atom. ASE relaxes each structure, and our own scripts compare their energies. A gas is taken as a solid, with a fixed correction to r²SCAN's gas in the potentials that learned that functional.", "caveats": ["The ground state's runs didn't search the filling of the open d or f shell, so a state of lower energy, perhaps with a gap, may have been missed."]}, "notes": ["potential | learned from | space group | volume (Å³ per atom) | formation energy (eV per atom) | height above the lowest mixture (meV per atom)", "Fixed settings of the potentials' relaxations of a crystal and its competing phases, unless a run says otherwise: BFGS moves the atoms and the cell together, in steps of up to 0.15 Å, until the forces are under 0.003 eV/Å or ten energies in a row lie within 0.04 meV per atom. It stops after 300 steps, or fewer in a cell of over 20 atoms, and has then settled only if its energy moved by under 2 meV per atom in the last fifth of those steps."], "caution": "Some of these results are doubtful; see the notes after them.", "values": {"volume_in_a_learned_potential_at_its_own_relaxed_structure_in_Å³_per_atom": 10.41, "formation_energy_in_a_learned_potential_at_its_own_relaxed_structures_in_eV_per_atom": -1.167, "energy_above_competing_phases_in_a_learned_potential_at_its_own_relaxed_structures_in_meV_per_atom": -211}, "structure": {"cell": {"a": 4.497, "c": 3.11}, "sites": [["Ru", "2a", 0, 0, 0], ["O", "4f", 0.3045, 0.3045, 0]], "relaxed_in": "r²SCAN", "starting_structure": "a measured one from the Crystallography Open Database"}, "notes_on_the_results": {"notes": ["Learned potentials relaxed the crystal again, with its symmetry kept, so the structure and all values here come from their relaxations and not from DFT's. They give no moments and no gap. This is PET-OMATPES's structure.", "Relaxed RuO₂: space group P4_2/mnm, 6 atoms in the primitive cell, 10.41 Å³ per atom, 7.07 g/cm³", "{\"group\": \"P4_2/mnm\", \"cell\": {\"a\": 4.476, \"c\": 3.118}, \"sites\": [[\"Ru\", \"2a\", 0, 0, 0], [\"O\", \"4f\", 0.3057, 0.3057, 0]]}", "Neighbours: Ru has 6 O (2 at 1.94 and 4 at 1.99 Å) [RuO₆ octahedron, angles 77 to 103°]. O has 3 Ru (1 at 1.94 and 2 at 1.99 Å). The shortest Ru–Ru distance is 3.12 Å.", "PET-OMATPES | r²SCAN | P4_2/mnm | 10.41 | −1.167 | −211", "PET-OMat | PBE | P4_2/mnm | 10.62 | −1.046 | −187", "MACE-MPA-0 | PBE | P4_2/mnm | 10.97 | −0.933 | −200", "Each potential's energies are on its own scale. It relaxed the elements too, and the listed phases that were likeliest to compete: 2 compounds of other formulas. In PET-OMATPES the energy above these competing phases is −211 meV per atom, which is the height above the mixture.", "PET-MAD is left out, since it learned from calculations without spin. Given the above, the following numbers count as no result, and can be far off. PET-MAD gave a volume of 10.40 Å³ per atom, a formation energy of −1.182 eV per atom and a height of −204 meV per atom above the lowest mixture.", "In PET-OMATPES and PET-MAD, the lowest mixture is 58% Ru₂O₅ (from Alexandria, space group C2/c) and 42% Ru₂O₃ (structure by analogy, space group R-3c), by atoms. In PET-OMat and MACE-MPA-0, it is 93% Ru₂O₅ (from Alexandria, space group C2/c) and 7% elemental Ru (space group P6_3/mmc), by atoms.", "Relaxing the crystal took 9 steps in PET-OMATPES (from PET-MAD's result), 9 steps in PET-OMat and 9 steps in MACE-MPA-0."]}, "run_times": {"this_calculation": ["The learned potentials MACE-MPA-0, PET-MAD, PET-OMat and PET-OMATPES, relaxation in each, 7 runs: from 20 s (2 atoms) to 48 s (8 atoms) on 4 vCPUs, summing to 3.6 min."]}}